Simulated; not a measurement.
{"formula": "SbSe2", "space_group": "Cm", "property": "relaxed structure and formation energy", "method": {"name": "r²SCAN+rVV10", "program": "dft"}, "notes": ["A learned potential took the relaxation's first steps, and DFT finished it. No distortion of lower symmetry was looked for, except any that an order of spins or orbitals brings, so the crystal may be unstable against one.", "The values with spin–orbit coupling rest on a further run, with no atom moved. All the others leave it out.", "The hull is built from a list of measured and predicted phases of these elements, in the same method. Most of those were relaxed by a learned potential and then loosely by DFT, which in a few left the potential's cell as it was.", "A label such as Sb1 counts that element's sites, in the structure's order.", "The formation energy is relative to rhombohedral Sb and trigonal Se.", "Without spin–orbit coupling, a narrow gap in r²SCAN+rVV10 of a compound of Sb, Te, Hg or Tl can be too wide as well as too narrow."], "caution": "Some of these results are doubtful; see the notes after them.", "values": {"formation_energy_eV_per_atom": -0.156, "energy_above_hull_meV_per_atom": 87, "cohesive_energy_eV_per_atom": 2.89, "band_gap_eV": 0.6, "gap_is_direct": true, "least_direct_gap_eV": 0.6, "density_g_per_cm3": 5.55, "volume_Å3_per_atom": 27.9, "magnetic_order": "none", "formation_energy_with_spin_orbit_eV_per_atom": -0.15, "band_gap_with_spin_orbit_eV": 0.58, "least_direct_gap_with_spin_orbit_eV": 0.58, "dimensions_of_bonding": 3, "is_polar": true, "nearest_neighbours_Å": {"Se–Se": 2.37, "Sb–Se": 2.57}, "neighbours": {"Sb1": "7 Se (1 at 2.57, 4 at 2.91 to 2.93 and 2 at 3.44 Å)", "Sb2": "4 Se (1 at 2.61, 1 at 2.75 and 2 at 2.85 Å) [SbSe₄, all to one side, with angles of 82, 85, 94 and 131°]", "Se1": "4 Sb (1 at 2.57, 1 at 2.75 and 2 at 3.44 Å, the nearest two 99° apart)", "Se2": "3 Sb (1 at 2.61 and 2 at 2.93 Å)", "Se3": "1 Se at 2.37 Å and 2 Sb at 2.91 Å", "Se4": "1 Se at 2.37 Å and 2 Sb at 2.85 Å"}, "lowest_mixture_of_other_formulas": [{"formula": "Sb2Se3", "space_group": "Pnma", "share_of_atoms": 0.833, "formation_energy_eV_per_atom": -0.289, "structure_is_from": "the Materials Project"}, {"formula": "Se", "share_of_atoms": 0.167}], "energy_above_that_mixture_meV_per_atom": 85}, "structure": {"cell": {"a": 10.598, "b": 4.176, "c": 7.743, "beta": 102.33}, "sites": [["Sb", "2a", 0, 0, 0], ["Sb", "2a", 0.2221, 0, 0.6346], ["Se", "2a", 0.2415, 0, 0.9942], ["Se", "2a", 0.474, 0, 0.729], ["Se", "2a", 0.5344, 0, 0.2668], ["Se", "2a", 0.7574, 0, 0.3988]], "relaxed_in": "r²SCAN+rVV10", "before_relaxation": {"source": "a calculated one from the Alexandria database", "space_group": "Cm", "cell": {"a": 10.707, "b": 4.243, "c": 7.935, "beta": 103.22}, "sites": [["Sb", "2a", 0, 0, 0], ["Sb", "2a", 0.2188, 0, 0.6392], ["Se", "2a", 0.2435, 0, 0.9946], ["Se", "2a", 0.4725, 0, 0.7332], ["Se", "2a", 0.5286, 0, 0.2627], ["Se", "2a", 0.7511, 0, 0.4074]]}}, "notes_on_the_results": {"notes": ["With a gap as narrow as this crystal's, r²SCAN+rVV10 can put the wrong valley lowest, as it does in Ge.", "Through its 7 Se, Sb1 shares faces with 2 Sb, edges with 2 Sb, and corners with 5 Sb. Through its 4 Se, Sb2 shares edges with 2 Sb, and corners with 3 Sb (Sb–Se–Sb 94 to 99°).", "The crystal lies 87 meV per atom above another structure of this formula, one built by analogy with a form of BiSe₂, in space group C2/m, whose strongest bonds, judged by their lengths, form layers. That structure has a formation energy of −0.242 eV per atom and 27.5 Å³ per atom, and is listed with 12 atoms in its primitive cell. On its own mesh of k-points, that structure's gap is 1.0 eV in r²SCAN+rVV10.", "No moments survive from a start with parallel spins.", "The band gap is direct, at the zone-boundary point k = (1, 0, −0.5). Here k is in the reciprocal axes of the conventional cell."], "on_the_method": {"known_error": "On compounds with a large volume per atom in our tests, it missed measured formation enthalpies by 0.06 eV per atom and volumes by 1.7% on average. Its competing phases and elements may have used any of our builds. Put on one zero, their energies agreed within 0.13 meV per atom in nine of ten, but about one magnetic run in fifty ended in another state."}}, "run_times": {"relaxation_and_ground_state": ["The learned potential PET-MAD, first guess at the structure, which DFT may not use (6 atoms): 17 s on 4 vCPUs (AMD EPYC).", "r²SCAN+rVV10 single point, 3 runs (6 atoms): from 9 s (72 k-points) to 14 s (240 k-points) on 4 vCPUs (AMD EPYC), summing to 36 s.", "r²SCAN+rVV10 relaxation (6 atoms, 60 k-points, 8 steps): 17 s on 4 vCPUs (AMD EPYC).", "r²SCAN+rVV10 single point with band energies (6 atoms, 162 k-points, bands at 237 k-points): 13 s on 16 vCPUs (AMD EPYC).", "r²SCAN+rVV10 single point with band energies (6 atoms, 162 k-points, bands at 5 k-points): 12 s on 4 vCPUs (AMD EPYC).", "r²SCAN+rVV10+SOC single point with band energies (6 atoms, 72 k-points, bands at 11 k-points): 9 s on 16 vCPUs (AMD EPYC).", "Together these used 11 vCPU-minutes."]}}